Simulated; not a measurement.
{"formula": "VPd6Ag", "space_group": "P4/mmm", "property": "Bader charges", "method": {"name": "r²SCAN, with Bader's analysis of the density", "program": "our DFT code", "known_error": "In our tests on over 100 crystals, our DFT code's and VASP's mean charges of an element differed by 0.01 e in the median, and by about 0.3 e at most, in perchlorates, where our DFT code's match a calculation with all the electrons."}, "notes": ["Sites are numbered by element in the order of the structure's list, and are given only where an element's atoms differ by 0.05 e or more.", "A Bader charge is not an oxidation state: in a salt it's usually smaller, and in an alloy it also counts how the atoms share the space.", "Our own script averages the atoms' charges, and gives any maximum of the density on a bond between two like atoms of a non-metal or metalloid to those atoms.", "Electrons between the atoms, as in an electride, count as an atom's unless the density has a maximum there.", "The remaining notes are on the crystal's structure and ground state.", "r²SCAN can give a metal moments that are too large, or that the real one lacks, and can choose the wrong order."], "values": {"mean_charges_e": {"V": 1.32, "Pd": -0.24, "Ag": 0.12}, "charges_of_unlike_sites_e": {"Pd1": -0.33, "Pd2": -0.1, "Pd3": -0.25}, "mean_basin_volumes_Å3": {"V": 9.9, "Pd": 15.8, "Ag": 15.1}}, "structure": {"cell": {"a": 3.903, "c": 7.853}, "sites": [["V", "1a", 0, 0, 0], ["Pd", "1c", 0.5, 0.5, 0], ["Pd", "1d", 0.5, 0.5, 0.5], ["Pd", "4i", 0, 0.5, 0.2381], ["Ag", "1b", 0, 0, 0.5]], "relaxed_in": "r²SCAN", "starting_structure": "a calculated one from the Alexandria database"}, "ground_state": {"method": "r²SCAN", "program": "our DFT code", "energy_above_hull_meV_per_atom": 7, "magnetic_order": "antiferromagnetic"}, "run_times": {"this_property": ["Our DFT code, r²SCAN single point with Bader charges, 2 runs (16 atoms, 392 k-points, spin-polarised): 51 s to 2.1 min each on 16 vCPUs (AMD EPYC)."]}}